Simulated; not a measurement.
{"fragment": "Rh(acac)(CO)2", "formula": "RhC7H7O4", "covered_by": "Zn*, 25 in the cell, or 15.9 a nm²", "abbreviations": {"acac": "acetylacetonate, C5H7O2"}, "face": "Rh(111)", "about": "Part of a network of reactions for the thermal atomic layer deposition of Rh on itself. The slab was cut from the crystal at rev-vdW-DF2's lattice (a = 3.811 Å), and is 6.6 Å thick, with its lowest 50% of atoms held. In rev-vdW-DF2's tests of this slab with Cl, CO and an adatom, a finer k-mesh than the energies' moved an energy of adsorption by up to 0.01 eV (0.6%), a wider cell (where the site was the same) by 0.04 eV (2.1%), and more held layers by 0.06 eV (3.0%), where the percentages are of those energies' mean size. The clean slab has no moment in rev-vdW-DF2, but r²SCAN+rVV10 has a magnetic state that is 3 meV an atom lower, which isn't used.", "method": "Plane-wave PAW DFT in our DFT code. rev-vdW-DF2 made the structures and vibrations, from starts that learned potentials proposed, and r²SCAN+rVV10, optB88-vdW and RPBE are single points on those structures. optB88-vdW is close kin to rev-vdW-DF2, so their agreement shows little. RPBE has no dispersion, so it binds large fragments too weakly, to the slab and to each other. A star marks what is adsorbed. Energies are electronic, with no zero-point energy unless they say so. PET-MAD ran with D3 dispersion. The slab is Rh100, with its lowest 50 atoms held, in a cell of 1.57 nm² by 27.5 Å, with a dipole correction. Its k-mesh is 2×2 shifted for structures and 3×3 for energies, which are extrapolated from a Gaussian smearing of 0.2 eV. Each energy had a search for lower electronic states. rev-vdW-DF2's also tested for a magnet, and the other methods have spin only where it found one. In a bond or a structure the slab's atoms are marked (s) and the layer's (l), and z is from the slab's highest atom under the layer alone. Atoms count as bonded within 1.22 times the sum of their covalent radii plus 0.1 Å, and hollows of different stacking aren't told apart. Wavenumbers are with the slab held still, so by the reduced mass the stretch of a bond to one of its atoms is too low, by up to about half where that atom is much the lighter. The layer is held still too, so the stretch of a heavy atom's bond to one of its light atoms can be several times too low. The layer serves as the surface. Its atoms stay near their places in the lowest arrangement found in which all touch the slab, and none of the slab's moves by over about 1.8 Å. Each energy is taken against that layer alone. Whatever the equation names is added to the whole layer. Whether such a layer would form, or last at a process's temperature, isn't tested here.", "the_layer_alone_in_rev-vdW-DF2": {"copies_by_their_bonds": {"Zn to 3 Rh": 25}, "contacts_of_bonding_length_between_copies": {"Zn–Zn": 75}}, "known_errors": ["Against 9 binding energies of H, O and small molecules on Ru, Rh and Ir, derived from measurements, the mean absolute error was 0.33 eV (29% of the mean size) in rev-vdW-DF2, 0.49 (43%) in r²SCAN+rVV10, 0.33 (29%) in optB88-vdW and 0.29 (25%) in RPBE. In rev-vdW-DF2, all of them were too strong. RPBE's error is mostly that of NH₃ and two alkanes, which it binds too weakly or not at all. In rev-vdW-DF2, 7 differences between them of over 0.2 eV (0.61 on average) were 25% off, and 100% had the right sign. So rev-vdW-DF2 missed our pass mark (0.2 eV and 25%, with differences under 50% off and 85% right in sign). Trends between faces are barely tested. No measured case had a halogen, a precursor or a large ligand, or was on Mo or a compound.", "In all 26 whole reactions that were checked against tabulated enthalpies (of metal halides, carbonyls and RuO₄), all four methods put the way from the gaseous precursor to the film too far uphill, by a mean 1.6 to 1.9 eV a molecule (47% to 57% of the mean size). Their spread doesn't show this error, and how it's shared among the steps is unknown.", "That check is of clean faces. Among spectators only two values were checked, water's binding among O on Ru and CO's barrier to burning among O on Rh (with 0.44 of a layer, against the measured 0.5), and the mean absolute error was 0.18 eV (20% of the mean size) in rev-vdW-DF2, 0.33 (37%) in r²SCAN+rVV10, 0.18 (21%) in optB88-vdW and 0.27 (30%) in RPBE. These are too few for a pass.", "A lower arrangement may exist. A fragment that is no step's reactant has seldom had such a start.", "Of 161 random states and tops on covered faces, a search twice as long from another seed found one lower by over 0.1 eV for 29 (18%), by 1.12 eV at most, and only a higher one for 25. It found one for 1 of the 2 that had none.", "In 14 random cases with no spin in the narrower cells, VASP's r²SCAN+rVV10 gave the saddles' heights over their two ends within 0.008 eV of this program's on average (1.0% of their mean size), and 0.04 eV at worst."], "search": "The learned potential PET-MAD relaxed 112 starts, and then 96 changes to the lowest. The starts brought the free molecule down onto the layer, and as that could bond its centre to the surface, 72 more were docked. Another learned potential relaxed the lowest again, with more starts. DFT relaxed 4 of the proposed structures.", "reaction": "Rh(acac)(CO)2(g) → Rh(acac)(CO)2*", "its_energy_eV": {"covered": {"rev-vdW-DF2": -0.86, "r²SCAN+rVV10": -1.14, "optB88-vdW": -1.07, "RPBE": 0.46, "range": "1.60 eV, 181% of their mean size (0.28 eV without RPBE)", "signs": "differ, but only by RPBE's"}, "clean": {"rev-vdW-DF2": -3.27, "r²SCAN+rVV10": -3.95, "optB88-vdW": -3.27, "RPBE": -0.67}}, "rise_from_the_clean_face_eV": {"rev-vdW-DF2": 2.41, "r²SCAN+rVV10": 2.81, "optB88-vdW": 2.2, "RPBE": 1.13, "range": "1.68 eV, 79% of their mean size (0.61 eV without RPBE)", "signs": "agree"}, "in_rev-vdW-DF2": {"bonded": "Rh to 1 Zn", "bonded_on_the_clean_face": "Rh to 3 Rh; C to 1 Rh (×4); O to 1 Rh", "bonds_to_the_slab_Å": {"Rh1–Zn(l)": [3.03]}, "own_bonds_Å": {"C2–C6": 1.5, "Rh1–O7": 2.05, "C6–O7": 1.29, "C6–C8": 1.4, "C8–C10": 1.4, "C10–C11": 1.5, "Rh1–O15": 2.05, "C10–O15": 1.29, "Rh1–C16": 1.85, "C16–O17": 1.15, "Rh1–C18": 1.85, "C18–O19": 1.15}, "bader_charge_e": -0.13, "bader_charges_e": {"Rh1": 0.7, "C2": 0.01, "C6": 0.74, "O7": -1.11, "C8": -0.06, "C10": 0.74, "C11": 0.01, "O15": -1.11, "C16": 1.0, "O17": -1.11, "C18": 1.0, "O19": -1.11}, "work_function_eV": {"the_layer_alone": 4.65, "with_it": 4.2}, "wavenumbers_cm-1": "8 18 24 41 60 67 76 77 79 85 88 96 151 156 185 233 252 272 394 419 432 467 482 495 499 525 604 606 640 671 784 926 935 996 1006 1011 1015 1185 1258 1341 1343 1375 1407 1413 1421 1434 1512 1526 1988 2041 2940 2942 2998 2998 3044 3044 3108", "structure_Å": "Rh1 0.00 0.00 5.19; C2 1.78 -3.91 5.80; H3 1.37 -4.14 6.79; H4 2.81 -4.29 5.74; H5 1.15 -4.43 5.06; C6 1.71 -2.42 5.57; O7 0.53 -1.97 5.32; C8 2.88 -1.65 5.67; H9 3.81 -2.19 5.88; C10 2.95 -0.25 5.57; C11 4.27 0.44 5.80; H12 4.26 0.91 6.79; H13 5.12 -0.26 5.74; H14 4.40 1.24 5.05; O15 1.97 0.54 5.32; C16 -1.78 -0.48 5.38; O17 -2.87 -0.78 5.60; C18 -0.49 1.78 5.38; O19 -0.78 2.87 5.60; Zn(l) -0.56 0.32 2.23"}, "notes": ["Rh(acac)(CO)2* is bound differently on the clean face (Rh to 3 Rh; C to 1 Rh (×4); O to 1 Rh), so the two faces' values are of unlike states."], "run_times": ["a search for a fragment's layers with the learned potential PET-MAD (133 atoms): 1,267 s on 16 vCPUs (AMD EPYC).", "anneals by molecular dynamics, and relaxations with a learned potential, and not DFT (125 atoms): 46 s on one shared H100.", "relaxations with a learned potential, and not DFT, 2 runs (125 to 144 atoms): 1 to 38 s each on one shared H100.", "rev-vdW-DF2 relaxation of a slab in our DFT code, 6 runs (125 to 144 atoms): 81 to 1,239 s each on 16 vCPUs (AMD EPYC, Intel Xeon).", "rev-vdW-DF2 single point on a slab in our DFT code, with a search for lower electronic states, 2 runs (125 atoms): 76 to 1,371 s each on 16 vCPUs (AMD EPYC, Intel Xeon).", "a search for a fragment's poses with the learned potential PET-MAD (144 atoms): 2,449 s on 16 vCPUs (AMD EPYC).", "a run of our DFT code that needed more memory, 2 runs (125 to 144 atoms): 397 to 767 s each on 16 vCPUs (AMD EPYC, Intel Xeon).", "rev-vdW-DF2 single point on a slab in our DFT code, with a search for lower electronic states, 2 runs (125 to 144 atoms): 604 to 651 s each on 32 vCPUs (AMD EPYC).", "r²SCAN+rVV10 single point on a slab in our DFT code, with a search for lower electronic states, 2 runs (125 to 144 atoms): 414 to 551 s each on 16 vCPUs (AMD EPYC).", "optB88-vdW single point on a slab in our DFT code, with a search for lower electronic states, 2 runs (125 to 144 atoms): 171 to 279 s each on 16 vCPUs (Intel Xeon).", "RPBE single point on a slab in our DFT code, with a search for lower electronic states, 2 runs (125 to 144 atoms): 95 to 471 s each on 16 vCPUs (AMD EPYC, Intel Xeon).", "rev-vdW-DF2 force constants of an adsorbate by finite differences in our DFT code, 4 runs (144 atoms): 1,147 to 2,061 s each on 16 vCPUs (AMD EPYC, Intel Xeon)."]}